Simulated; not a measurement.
{"material": "amorphous Ta₀.₆Mg₀.₄O₁.₉ on 4H-SiC", "family": "amorphous insulators on GaN and silicon carbide", "design": {"channel": "4H-SiC", "host": "Ta", "guest": "Mg", "share": 0.4, "nitrogen": 0}, "what": "one periodic stack of amorphous Ta₀.₆Mg₀.₄O₁.₉ and 4H-SiC(0001), with two interfaces", "formula": "Mg13Ta20C120H24O75Si120", "method": "Quenched from the melt with the learned potential PET-MAD, and partly relaxed in r²SCAN with the channel's inner planes held. The barriers use this stack's line-up, HSE06 edges for the channel, and dielectric-dependent PBE0 edges for the vibrating glass. The channel is two mirrored halves, whose backs are capped with hydrogen and face each other across a gap.", "check_against_measurements": {"summary": "Barriers for holes were compared with 18 photoemission values from three groups, mostly of simple oxides on GaN. A change of insulator within one group's values was 0.63 eV off, against 1.03 eV for predicting no change, but among the metal oxides alone it was hardly better than predicting no change. Barriers for electrons failed the same check (1.6 eV off, no better than no change), and oxynitrides, the interface's own dipole and the other properties are unchecked.", "properties": {"barrier for holes": {"bar": "missed, with an error in a change of 0.63 eV, where 0.5 was allowed and predicting no change gives 1.03", "least_change_taken_as_resolved": "0.65 eV"}}, "failed": {"barrier for electrons": "an error in a change of 1.63 eV, against a bar of 0.50 and 1.60 for predicting no change"}}, "known_limit": "Against 12 measured cases on GaN and SiC, ten of this method's conduction edges were within about 0.8 eV, as often high as low. MgO's was about 3 eV too low, and that of an oxide of Al and Ti 1.5 eV too high. So a change in the barrier for electrons between insulators was no better than predicting none.", "caveats": ["By our own rule, a cell is partly crystallised if its cations' strongest Bragg peak is over half a perfect crystal's. Glassy ones have 0.15 to 0.4 of it, and some lie between.", "The hybrid's gaps of these glasses can miss those of real films by about 2 eV either way. Silica's is 9.9 eV against a measured 8.9 (Afanas'ev and Stesmans, 2000), and MgO's barriers on GaN are 2.3 eV for holes and 0.1 for electrons, against a measured 1.2 and 2.8 (Supardan and colleagues, 2019)."], "quench_ps": 13.8, "partly_crystallised": false, "strongest_bragg_peak_of_the_cations": 0.225, "barriers_ev": {"electrons": 1.248, "holes": 1.89}, "r2scan_gap_at_one_k_point_ev": 2.424, "largest_force_left_ev_angstrom": 0.09, "structure_from_learned_potential": {"lattice_angstrom": [[9.228, 5.328, 0.0], [-9.228, 5.328, 0.0], [0.0, 0.0, 44.335]], "sites_fractional": [["Si", 0.0057, 0.4986, 0.6193], ["Si", 0.1654, 0.832, 0.6173], ["Si", 0.9994, 0.9983, 0.6179], ["Si", 0.1677, 0.3333, 0.6176], ["Si", 0.3366, 0.6664, 0.6182], ["Si", 0.3325, 0.1661, 0.6197], ["Si", 0.5069, 0.5009, 0.618], ["Si", 0.6644, 0.831, 0.6188], ["Si", 0.507, 0.0047, 0.6185], ["Si", 0.6674, 0.3339, 0.6157], ["Si", 0.8352, 0.6681, 0.6167], ["Si", 0.8344, 0.1692, 0.618], ["C", 0.1693, 0.6665, 0.6045], ["C", 0.3355, 0.0009, 0.6055], ["C", 0.1669, 0.1651, 0.6047], ["C", 0.3376, 0.4997, 0.6043], ["C", 0.5009, 0.8348, 0.6043], ["C", 0.4983, 0.3312, 0.6039], ["C", 0.6691, 0.6681, 0.6033], ["C", 0.8327, 0.9997, 0.6051], ["C", 0.6698, 0.1691, 0.6028], ["C", 0.8378, 0.5014, 0.6044], ["C", 0.0003, 0.8342, 0.603], ["C", 0.0014, 0.3328, 0.6035], ["Si", 0.1671, 0.6664, 0.5616], ["Si", 0.3339, 0.0004, 0.5619], ["Si", 0.1668, 0.1663, 0.5616], ["Si", 0.3342, 0.5001, 0.5615], ["Si", 0.5, 0.8335, 0.5616], ["Si", 0.4988, 0.3326, 0.5612], ["Si", 0.6668, 0.6671, 0.5611], ["Si", 0.833, 0.9998, 0.5617], ["Si", 0.6673, 0.1669, 0.5608], ["Si", 0.8347, 0.5003, 0.5614], ["Si", 0.9997, 0.8335, 0.5609], ["Si", 1.0, 0.3333, 0.5613], ["C", 0.1667, 0.5, 0.5472], ["C", 0.3333, 0.8333, 0.5472], ["C", 0.1667, 1.0, 0.5472], ["C", 0.3333, 0.3333, 0.5472], ["C", 0.5, 0.6667, 0.5472], ["C", 0.5, 0.1667, 0.5472], ["C", 0.6667, 0.5, 0.5472], ["C", 0.8333, 0.8333, 0.5472], ["C", 0.6667, 1.0, 0.5472], ["C", 0.8333, 0.3333, 0.5472], ["C", 0.0, 0.6667, 0.5472], ["C", 0.0, 0.1667, 0.5472], ["Si", 0.1667, 0.5, 0.5045], ["Si", 0.3333, 0.8333, 0.5045], ["Si", 0.1667, 1.0, 0.5045], ["Si", 0.3333, 0.3333, 0.5045], ["Si", 0.5, 0.6667, 0.5045], ["Si", 0.5, 0.1667, 0.5045], ["Si", 0.6667, 0.5, 0.5045], ["Si", 0.8333, 0.8333, 0.5045], ["Si", 0.6667, 1.0, 0.5045], ["Si", 0.8333, 0.3333, 0.5045], ["Si", 0.0, 0.6667, 0.5045], ["Si", 0.0, 0.1667, 0.5045], ["C", 0.1667, 0.6667, 0.4903], ["C", 0.3333, 0.0, 0.4903], ["C", 0.1667, 0.1667, 0.4903], ["C", 0.3333, 0.5, 0.4903], ["C", 0.5, 0.8333, 0.4903], ["C", 0.5, 0.3333, 0.4903], ["C", 0.6667, 0.6667, 0.4903], ["C", 0.8333, 0.0, 0.4903], ["C", 0.6667, 0.1667, 0.4903], ["C", 0.8333, 0.5, 0.4903], ["C", 0.0, 0.8333, 0.4903], ["C", 0.0, 0.3333, 0.4903], ["Si", 0.1667, 0.6667, 0.4477], ["Si", 0.3333, 0.0, 0.4477], ["Si", 0.1667, 0.1667, 0.4477], ["Si", 0.3333, 0.5, 0.4477], ["Si", 0.5, 0.8333, 0.4477], ["Si", 0.5, 0.3333, 0.4477], ["Si", 0.6667, 0.6667, 0.4477], ["Si", 0.8333, 0.0, 0.4477], ["Si", 0.6667, 0.1667, 0.4477], ["Si", 0.8333, 0.5, 0.4477], ["Si", 0.0, 0.8333, 0.4477], ["Si", 0.0, 0.3333, 0.4477], ["C", 1.0, 0.5, 0.4337], ["C", 0.1667, 0.8333, 0.4337], ["C", 0.0, 0.0, 0.4337], ["C", 0.1667, 0.3333, 0.4337], ["C", 0.3333, 0.6667, 0.4337], ["C", 0.3333, 0.1667, 0.4337], ["C", 0.5, 0.5, 0.4337], ["C", 0.6667, 0.8333, 0.4337], ["C", 0.5, 1.0, 0.4337], ["C", 0.6667, 0.3333, 0.4337], ["C", 0.8333, 0.6667, 0.4337], ["C", 0.8333, 0.1667, 0.4337], ["Si", 1.0, 0.5, 0.391], ["Si", 0.1667, 0.8333, 0.391], ["Si", 0.0, 0.0, 0.391], ["Si", 0.1667, 0.3333, 0.391], ["Si", 0.3333, 0.6667, 0.391], ["Si", 0.3333, 0.1667, 0.391], ["Si", 0.5, 0.5, 0.391], ["Si", 0.6667, 0.8333, 0.391], ["Si", 0.5, 1.0, 0.391], ["Si", 0.6667, 0.3333, 0.391], ["Si", 0.8333, 0.6667, 0.391], ["Si", 0.8333, 0.1667, 0.391], ["C", 0.1667, 0.6667, 0.3767], ["C", 0.3333, 0.0, 0.3767], ["C", 0.1667, 0.1667, 0.3767], ["C", 0.3333, 0.5, 0.3767], ["C", 0.5, 0.8333, 0.3767], ["C", 0.5, 0.3333, 0.3767], ["C", 0.6667, 0.6667, 0.3767], ["C", 0.8333, 0.0, 0.3767], ["C", 0.6667, 0.1667, 0.3767], ["C", 0.8333, 0.5, 0.3767], ["C", 0.0, 0.8333, 0.3767], ["C", 0.0, 0.3333, 0.3767], ["H", 0.1667, 0.6667, 0.3526], ["H", 0.3333, 0.0, 0.3526], ["H", 0.1667, 0.1667, 0.3526], ["H", 0.3333, 0.5, 0.3526], ["H", 0.5, 0.8333, 0.3526], ["H", 0.5, 0.3333, 0.3526], ["H", 0.6667, 0.6667, 0.3526], ["H", 0.8333, 0.0, 0.3526], ["H", 0.6667, 0.1667, 0.3526], ["H", 0.8333, 0.5, 0.3526], ["H", 0.0, 0.8333, 0.3526], ["H", 0.0, 0.3333, 0.3526], ["Si", 0.9942, 0.4973, 0.0006], ["Si", 0.1641, 0.834, 0.0001], ["Si", 0.0011, 0.0021, 0.9996], ["Si", 0.1675, 0.3396, 0.9993], ["Si", 0.3318, 0.6695, 0.0018], ["Si", 0.3305, 0.165, 0.9994], ["Si", 0.495, 0.5011, 0.9979], ["Si", 0.6654, 0.8365, 0.0003], ["Si", 0.5005, 0.001, 0.0017], ["Si", 0.6587, 0.3283, 0.9997], ["Si", 0.8356, 0.6685, 0.9997], ["Si", 0.832, 0.1709, 0.9994], ["C", 0.1623, 0.666, 0.014], ["C", 0.3321, 1.0, 0.0141], ["C", 0.1667, 0.1704, 0.0131], ["C", 0.3331, 0.5028, 0.0145], ["C", 0.4988, 0.8347, 0.0151], ["C", 0.4956, 0.3343, 0.0129], ["C", 0.6652, 0.6668, 0.0122], ["C", 0.8341, 0.0034, 0.0131], ["C", 0.6655, 0.1671, 0.015], ["C", 0.8275, 0.4971, 0.0139], ["C", 0.9996, 0.8359, 0.0146], ["C", 0.9995, 0.3342, 0.014], ["Si", 0.1656, 0.6664, 0.0569], ["Si", 0.3329, 0.0, 0.0569], ["Si", 0.1668, 0.1675, 0.0563], ["Si", 0.3335, 0.5002, 0.0568], ["Si", 0.4999, 0.8336, 0.0574], ["Si", 0.4992, 0.3339, 0.0562], ["Si", 0.6662, 0.6662, 0.056], ["Si", 0.8337, 0.0008, 0.0564], ["Si", 0.6668, 0.1669, 0.0571], ["Si", 0.832, 0.4992, 0.0566], ["Si", 0.9999, 0.8339, 0.0569], ["Si", 1.0, 0.3334, 0.0567], ["C", 0.1667, 0.5, 0.0709], ["C", 0.3333, 0.8333, 0.0709], ["C", 0.1667, 1.0, 0.0709], ["C", 0.3333, 0.3333, 0.0709], ["C", 0.5, 0.6667, 0.0709], ["C", 0.5, 0.1667, 0.0709], ["C", 0.6667, 0.5, 0.0709], ["C", 0.8333, 0.8333, 0.0709], ["C", 0.6667, 1.0, 0.0709], ["C", 0.8333, 0.3333, 0.0709], ["C", 0.0, 0.6667, 0.0709], ["C", 0.0, 0.1667, 0.0709], ["Si", 0.1667, 0.5, 0.1136], ["Si", 0.3333, 0.8333, 0.1136], ["Si", 0.1667, 1.0, 0.1136], ["Si", 0.3333, 0.3333, 0.1136], ["Si", 0.5, 0.6667, 0.1136], ["Si", 0.5, 0.1667, 0.1136], ["Si", 0.6667, 0.5, 0.1136], ["Si", 0.8333, 0.8333, 0.1136], ["Si", 0.6667, 1.0, 0.1136], ["Si", 0.8333, 0.3333, 0.1136], ["Si", 0.0, 0.6667, 0.1136], ["Si", 0.0, 0.1667, 0.1136], ["C", 0.1667, 0.6667, 0.1278], ["C", 0.3333, 0.0, 0.1278], ["C", 0.1667, 0.1667, 0.1278], ["C", 0.3333, 0.5, 0.1278], ["C", 0.5, 0.8333, 0.1278], ["C", 0.5, 0.3333, 0.1278], ["C", 0.6667, 0.6667, 0.1278], ["C", 0.8333, 0.0, 0.1278], ["C", 0.6667, 0.1667, 0.1278], ["C", 0.8333, 0.5, 0.1278], ["C", 0.0, 0.8333, 0.1278], ["C", 0.0, 0.3333, 0.1278], ["Si", 0.1667, 0.6667, 0.1704], ["Si", 0.3333, 0.0, 0.1704], ["Si", 0.1667, 0.1667, 0.1704], ["Si", 0.3333, 0.5, 0.1704], ["Si", 0.5, 0.8333, 0.1704], ["Si", 0.5, 0.3333, 0.1704], ["Si", 0.6667, 0.6667, 0.1704], ["Si", 0.8333, 0.0, 0.1704], ["Si", 0.6667, 0.1667, 0.1704], ["Si", 0.8333, 0.5, 0.1704], ["Si", 0.0, 0.8333, 0.1704], ["Si", 0.0, 0.3333, 0.1704], ["C", 1.0, 0.5, 0.1845], ["C", 0.1667, 0.8333, 0.1845], ["C", 0.0, 0.0, 0.1845], ["C", 0.1667, 0.3333, 0.1845], ["C", 0.3333, 0.6667, 0.1845], ["C", 0.3333, 0.1667, 0.1845], ["C", 0.5, 0.5, 0.1845], ["C", 0.6667, 0.8333, 0.1845], ["C", 0.5, 1.0, 0.1845], ["C", 0.6667, 0.3333, 0.1845], ["C", 0.8333, 0.6667, 0.1845], ["C", 0.8333, 0.1667, 0.1845], ["Si", 1.0, 0.5, 0.2272], ["Si", 0.1667, 0.8333, 0.2272], ["Si", 0.0, 0.0, 0.2272], ["Si", 0.1667, 0.3333, 0.2272], ["Si", 0.3333, 0.6667, 0.2272], ["Si", 0.3333, 0.1667, 0.2272], ["Si", 0.5, 0.5, 0.2272], ["Si", 0.6667, 0.8333, 0.2272], ["Si", 0.5, 1.0, 0.2272], ["Si", 0.6667, 0.3333, 0.2272], ["Si", 0.8333, 0.6667, 0.2272], ["Si", 0.8333, 0.1667, 0.2272], ["C", 0.1667, 0.6667, 0.2414], ["C", 0.3333, 0.0, 0.2414], ["C", 0.1667, 0.1667, 0.2414], ["C", 0.3333, 0.5, 0.2414], ["C", 0.5, 0.8333, 0.2414], ["C", 0.5, 0.3333, 0.2414], ["C", 0.6667, 0.6667, 0.2414], ["C", 0.8333, 0.0, 0.2414], ["C", 0.6667, 0.1667, 0.2414], ["C", 0.8333, 0.5, 0.2414], ["C", 0.0, 0.8333, 0.2414], ["C", 0.0, 0.3333, 0.2414], ["H", 0.1667, 0.6667, 0.2655], ["H", 0.3333, 0.0, 0.2655], ["H", 0.1667, 0.1667, 0.2655], ["H", 0.3333, 0.5, 0.2655], ["H", 0.5, 0.8333, 0.2655], ["H", 0.5, 0.3333, 0.2655], ["H", 0.6667, 0.6667, 0.2655], ["H", 0.8333, 0.0, 0.2655], ["H", 0.6667, 0.1667, 0.2655], ["H", 0.8333, 0.5, 0.2655], ["H", 0.0, 0.8333, 0.2655], ["H", 0.0, 0.3333, 0.2655], ["O", 0.8306, 0.194, 0.9628], ["O", 0.8283, 0.1723, 0.6553], ["O", 0.6568, 0.8503, 0.9642], ["O", 0.4349, 0.9522, 0.9121], ["O", 0.3073, 0.0974, 0.9082], ["O", 0.1332, 0.7682, 0.7602], ["O", 0.3365, 0.6753, 0.9645], ["Ta", 0.1455, 0.0747, 0.8215], ["Mg", 0.8885, 0.2264, 0.746], ["O", 0.6649, 0.3374, 0.6528], ["Ta", 0.4668, 0.1221, 0.9332], ["O", 0.0326, 0.8271, 0.9088], ["Ta", 0.5162, 0.072, 0.784], ["O", 0.152, 0.6401, 0.9168], ["O", 0.5002, 0.719, 0.8194], ["O", 0.3489, 0.5293, 0.7657], ["O", 0.7506, 0.3717, 0.7023], ["O", 0.1896, 0.9367, 0.7066], ["O", 0.5064, 0.3607, 0.7025], ["O", 0.2385, 0.1892, 0.7293], ["O", 0.1494, 0.4498, 0.8425], ["Mg", 0.9486, 0.7338, 0.865], ["O", 0.836, 0.7165, 0.824], ["Ta", 0.0027, 0.6084, 0.7371], ["O", 0.3283, 0.1469, 0.9623], ["O", 0.9787, 0.4911, 0.9632], ["O", 0.3682, 0.0486, 0.7581], ["Ta", 0.6771, 0.699, 0.8443], ["Ta", 0.487, 0.3157, 0.8291], ["O", 0.4766, 0.8013, 0.7102], ["Ta", 0.6739, 0.175, 0.6842], ["O", 0.0557, 0.9645, 0.786], ["O", 0.9015, 0.6573, 0.7049], ["O", 0.8481, 0.5095, 0.9173], ["O", 0.4724, 0.0106, 0.8249], ["O", 0.161, 0.3334, 0.6541], ["O", 0.7135, 0.9961, 0.9078], ["Ta", 0.33, 0.5285, 0.938], ["O", 0.6457, 0.8157, 0.6555], ["Mg", 0.1656, 0.9933, 0.7499], ["Mg", 0.9868, 0.7576, 0.7951], ["O", 0.1384, 0.8285, 0.6535], ["O", 0.481, 0.6977, 0.9149], ["O", 0.0265, 0.1332, 0.8379], ["O", 0.7101, 0.8887, 0.8528], ["O", 0.9178, 0.3123, 0.9011], ["O", 0.6386, 0.3004, 0.963], ["O", 0.3352, 0.5053, 0.6996], ["Ta", 0.5001, 0.6818, 0.6855], ["O", 0.7434, 0.6707, 0.8794], ["O", 0.6328, 0.3363, 0.8528], ["Mg", 0.7886, 0.7403, 0.7377], ["O", 0.9109, 0.4246, 0.8116], ["O", 0.0244, 0.4917, 0.6557], ["O", 0.928, 0.9203, 0.7112], ["Ta", 0.013, 0.8459, 0.683], ["O", 0.6485, 0.6404, 0.7041], ["Mg", 0.8647, 0.075, 0.8745], ["Ta", 0.0067, 0.6689, 0.936], ["O", 0.342, 0.6548, 0.6551], ["O", 0.0018, 0.5783, 0.8652], ["O", 0.2878, 0.2399, 0.7994], ["O", 0.0342, 0.2947, 0.7087], ["Ta", 0.8221, 0.3267, 0.9331], ["O", 0.4877, 0.0993, 0.7055], ["O", 0.5656, 0.2834, 0.7927], ["Ta", 0.9912, 0.3089, 0.8195], ["O", 0.5174, 0.5013, 0.8336], ["O", 0.0171, 0.0081, 0.9627], ["O", 0.6367, 0.2287, 0.911], ["O", 0.3237, 0.1658, 0.6575], ["O", 0.2431, 0.466, 0.9004], ["Ta", 0.1479, 0.4575, 0.6856], ["O", 0.0292, 0.2571, 0.7802], ["O", 0.5382, 0.5104, 0.6545], ["O", 0.8348, 0.2028, 0.8458], ["Mg", 0.2315, 0.3197, 0.7637], ["O", 0.8366, 0.6692, 0.6544], ["Ta", 0.3573, 0.173, 0.7], ["O", 0.8635, 0.6746, 0.9637], ["Mg", 0.3125, 0.9605, 0.8596], ["O", 0.935, 0.4271, 0.7514], ["O", 0.03, 0.0834, 0.9009], ["Mg", 0.9189, 0.0907, 0.6872], ["O", 0.538, 0.0309, 0.6546], ["Mg", 0.5238, 0.8766, 0.8451], ["Ta", 0.6895, 0.4997, 0.6834], ["O", 0.9934, 0.9873, 0.6558], ["O", 0.1169, 0.8921, 0.8405], ["Mg", 0.3515, 0.8749, 0.7288], ["O", 0.1559, 0.8263, 0.9632], ["O", 0.8481, 0.6152, 0.7631], ["O", 0.4552, 0.8704, 0.7686], ["O", 0.7574, 0.1049, 0.7103], ["Mg", 0.7747, 0.3992, 0.78], ["Ta", 0.4853, 0.7111, 0.7778], ["Ta", 0.5626, 0.8841, 0.9307], ["O", 0.6659, 0.7616, 0.7653], ["Mg", 0.8218, 0.3696, 0.8638], ["O", 0.1471, 0.6152, 0.7098], ["Ta", 0.1753, 0.5832, 0.8754], ["Ta", 0.1144, 0.0198, 0.9257], ["O", 0.1816, 0.368, 0.9624], ["O", 0.3176, 0.7668, 0.8628], ["O", 0.4716, 0.4995, 0.9604], ["O", 0.5057, 0.0024, 0.9641], ["O", 0.3269, 0.1507, 0.8482], ["O", 0.7064, 0.1649, 0.7708]]}, "structure_after_r2scan": {"lattice_angstrom": [[9.228, 5.328, 0.0], [-9.228, 5.328, 0.0], [0.0, 0.0, 44.335]], "sites_fractional": [["Si", 0.005, 0.4975, 0.6192], ["Si", 0.1647, 0.8313, 0.6176], ["Si", 0.9991, 0.9975, 0.6178], ["Si", 0.1668, 0.3318, 0.6174], ["Si", 0.3357, 0.6653, 0.6183], ["Si", 0.3317, 0.1651, 0.6196], ["Si", 0.506, 0.4999, 0.618], ["Si", 0.6638, 0.83, 0.6188], ["Si", 0.5059, 0.0038, 0.6186], ["Si", 0.667, 0.333, 0.6158], ["Si", 0.8342, 0.6666, 0.6169], ["Si", 0.8336, 0.1682, 0.6179], ["C", 0.1687, 0.6661, 0.6046], ["C", 0.3347, 0.9999, 0.6055], ["C", 0.1665, 0.1643, 0.6045], ["C", 0.3367, 0.4988, 0.6043], ["C", 0.5002, 0.834, 0.6044], ["C", 0.4981, 0.3305, 0.604], ["C", 0.6685, 0.6673, 0.6033], ["C", 0.8322, 0.9988, 0.6052], ["C", 0.6689, 0.1682, 0.6029], ["C", 0.8371, 0.5003, 0.6044], ["C", 0.9996, 0.833, 0.6031], ["C", 0.0006, 0.3317, 0.6034], ["Si", 0.167, 0.6664, 0.5617], ["Si", 0.3338, 0.0001, 0.562], ["Si", 0.1667, 0.166, 0.5616], ["Si", 0.3342, 0.4998, 0.5616], ["Si", 0.4998, 0.8334, 0.5617], ["Si", 0.4987, 0.3324, 0.5613], ["Si", 0.6669, 0.667, 0.5612], ["Si", 0.8329, 0.9996, 0.5618], ["Si", 0.6672, 0.1668, 0.5609], ["Si", 0.8346, 0.5001, 0.5614], ["Si", 0.9995, 0.8333, 0.561], ["Si", 0.9997, 0.333, 0.5613], ["C", 0.1667, 0.5, 0.5472], ["C", 0.3333, 0.8333, 0.5472], ["C", 0.1667, 1.0, 0.5472], ["C", 0.3333, 0.3333, 0.5472], ["C", 0.5, 0.6667, 0.5472], ["C", 0.5, 0.1667, 0.5472], ["C", 0.6667, 0.5, 0.5472], ["C", 0.8333, 0.8333, 0.5472], ["C", 0.6667, 1.0, 0.5472], ["C", 0.8333, 0.3333, 0.5472], ["C", 0.0, 0.6667, 0.5472], ["C", 0.0, 0.1667, 0.5472], ["Si", 0.1667, 0.5, 0.5045], ["Si", 0.3333, 0.8333, 0.5045], ["Si", 0.1667, 1.0, 0.5045], ["Si", 0.3333, 0.3333, 0.5045], ["Si", 0.5, 0.6667, 0.5045], ["Si", 0.5, 0.1667, 0.5045], ["Si", 0.6667, 0.5, 0.5045], ["Si", 0.8333, 0.8333, 0.5045], ["Si", 0.6667, 1.0, 0.5045], ["Si", 0.8333, 0.3333, 0.5045], ["Si", 0.0, 0.6667, 0.5045], ["Si", 0.0, 0.1667, 0.5045], ["C", 0.1667, 0.6667, 0.4903], ["C", 0.3333, 0.0, 0.4903], ["C", 0.1667, 0.1667, 0.4903], ["C", 0.3333, 0.5, 0.4903], ["C", 0.5, 0.8333, 0.4903], ["C", 0.5, 0.3333, 0.4903], ["C", 0.6667, 0.6667, 0.4903], ["C", 0.8333, 0.0, 0.4903], ["C", 0.6667, 0.1667, 0.4903], ["C", 0.8333, 0.5, 0.4903], ["C", 0.0, 0.8333, 0.4903], ["C", 0.0, 0.3333, 0.4903], ["Si", 0.1667, 0.6667, 0.4477], ["Si", 0.3333, 0.0, 0.4477], ["Si", 0.1667, 0.1667, 0.4477], ["Si", 0.3333, 0.5, 0.4477], ["Si", 0.5, 0.8333, 0.4477], ["Si", 0.5, 0.3333, 0.4477], ["Si", 0.6667, 0.6667, 0.4477], ["Si", 0.8333, 0.0, 0.4477], ["Si", 0.6667, 0.1667, 0.4477], ["Si", 0.8333, 0.5, 0.4477], ["Si", 0.0, 0.8333, 0.4477], ["Si", 0.0, 0.3333, 0.4477], ["C", 1.0, 0.5, 0.4337], ["C", 0.1667, 0.8333, 0.4337], ["C", 0.0, 0.0, 0.4337], ["C", 0.1667, 0.3333, 0.4337], ["C", 0.3333, 0.6667, 0.4337], ["C", 0.3333, 0.1667, 0.4337], ["C", 0.5, 0.5, 0.4337], ["C", 0.6667, 0.8333, 0.4337], ["C", 0.5, 1.0, 0.4337], ["C", 0.6667, 0.3333, 0.4337], ["C", 0.8333, 0.6667, 0.4337], ["C", 0.8333, 0.1667, 0.4337], ["Si", 1.0, 0.5, 0.391], ["Si", 0.1667, 0.8333, 0.391], ["Si", 0.0, 0.0, 0.391], ["Si", 0.1667, 0.3333, 0.391], ["Si", 0.3333, 0.6667, 0.391], ["Si", 0.3333, 0.1667, 0.391], ["Si", 0.5, 0.5, 0.391], ["Si", 0.6667, 0.8333, 0.391], ["Si", 0.5, 1.0, 0.391], ["Si", 0.6667, 0.3333, 0.391], ["Si", 0.8333, 0.6667, 0.391], ["Si", 0.8333, 0.1667, 0.391], ["C", 0.1667, 0.6667, 0.3767], ["C", 0.3333, 0.0, 0.3767], ["C", 0.1667, 0.1667, 0.3767], ["C", 0.3333, 0.5, 0.3767], ["C", 0.5, 0.8333, 0.3767], ["C", 0.5, 0.3333, 0.3767], ["C", 0.6667, 0.6667, 0.3767], ["C", 0.8333, 0.0, 0.3767], ["C", 0.6667, 0.1667, 0.3767], ["C", 0.8333, 0.5, 0.3767], ["C", 0.0, 0.8333, 0.3767], ["C", 0.0, 0.3333, 0.3767], ["H", 0.1667, 0.6667, 0.3526], ["H", 0.3333, 0.0, 0.3526], ["H", 0.1667, 0.1667, 0.3526], ["H", 0.3333, 0.5, 0.3526], ["H", 0.5, 0.8333, 0.3526], ["H", 0.5, 0.3333, 0.3526], ["H", 0.6667, 0.6667, 0.3526], ["H", 0.8333, 0.0, 0.3526], ["H", 0.6667, 0.1667, 0.3526], ["H", 0.8333, 0.5, 0.3526], ["H", 0.0, 0.8333, 0.3526], ["H", 0.0, 0.3333, 0.3526], ["Si", 0.9953, 0.497, 0.001], ["Si", 0.1649, 0.8334, 0.0003], ["Si", 0.0018, 0.0014, 0.9997], ["Si", 0.1679, 0.3391, 0.9995], ["Si", 0.3329, 0.6691, 0.0017], ["Si", 0.3318, 0.1647, 0.9997], ["Si", 0.496, 0.5005, 0.9981], ["Si", 0.6663, 0.8362, 0.0002], ["Si", 0.5012, 0.0006, 0.002], ["Si", 0.6601, 0.3283, 0.9998], ["Si", 0.8366, 0.6681, 0.9997], ["Si", 0.8328, 0.1702, 0.9996], ["C", 0.1636, 0.6657, 0.0141], ["C", 0.3327, 0.9993, 0.0143], ["C", 0.1674, 0.17, 0.0131], ["C", 0.3339, 0.5025, 0.0147], ["C", 0.4996, 0.8343, 0.0152], ["C", 0.4968, 0.3342, 0.0131], ["C", 0.6664, 0.6667, 0.0122], ["C", 0.8348, 0.0028, 0.0132], ["C", 0.6663, 0.1667, 0.0151], ["C", 0.8286, 0.4972, 0.014], ["C", 0.0003, 0.8355, 0.0147], ["C", 0.0001, 0.3337, 0.0142], ["Si", 0.1658, 0.6663, 0.0568], ["Si", 0.3329, 0.9997, 0.0569], ["Si", 0.1669, 0.1675, 0.0563], ["Si", 0.3336, 0.5001, 0.0569], ["Si", 0.4999, 0.8335, 0.0573], ["Si", 0.4994, 0.3338, 0.0562], ["Si", 0.6664, 0.6662, 0.0559], ["Si", 0.8338, 0.0007, 0.0563], ["Si", 0.6669, 0.1668, 0.0571], ["Si", 0.8319, 0.4991, 0.0566], ["Si", 0.0, 0.8338, 0.0568], ["Si", 0.0001, 0.3332, 0.0567], ["C", 0.1667, 0.5, 0.0709], ["C", 0.3333, 0.8333, 0.0709], ["C", 0.1667, 1.0, 0.0709], ["C", 0.3333, 0.3333, 0.0709], ["C", 0.5, 0.6667, 0.0709], ["C", 0.5, 0.1667, 0.0709], ["C", 0.6667, 0.5, 0.0709], ["C", 0.8333, 0.8333, 0.0709], ["C", 0.6667, 1.0, 0.0709], ["C", 0.8333, 0.3333, 0.0709], ["C", 0.0, 0.6667, 0.0709], ["C", 0.0, 0.1667, 0.0709], ["Si", 0.1667, 0.5, 0.1136], ["Si", 0.3333, 0.8333, 0.1136], ["Si", 0.1667, 1.0, 0.1136], ["Si", 0.3333, 0.3333, 0.1136], ["Si", 0.5, 0.6667, 0.1136], ["Si", 0.5, 0.1667, 0.1136], ["Si", 0.6667, 0.5, 0.1136], ["Si", 0.8333, 0.8333, 0.1136], ["Si", 0.6667, 1.0, 0.1136], ["Si", 0.8333, 0.3333, 0.1136], ["Si", 0.0, 0.6667, 0.1136], ["Si", 0.0, 0.1667, 0.1136], ["C", 0.1667, 0.6667, 0.1278], ["C", 0.3333, 0.0, 0.1278], ["C", 0.1667, 0.1667, 0.1278], ["C", 0.3333, 0.5, 0.1278], ["C", 0.5, 0.8333, 0.1278], ["C", 0.5, 0.3333, 0.1278], ["C", 0.6667, 0.6667, 0.1278], ["C", 0.8333, 0.0, 0.1278], ["C", 0.6667, 0.1667, 0.1278], ["C", 0.8333, 0.5, 0.1278], ["C", 0.0, 0.8333, 0.1278], ["C", 0.0, 0.3333, 0.1278], ["Si", 0.1667, 0.6667, 0.1704], ["Si", 0.3333, 0.0, 0.1704], ["Si", 0.1667, 0.1667, 0.1704], ["Si", 0.3333, 0.5, 0.1704], ["Si", 0.5, 0.8333, 0.1704], ["Si", 0.5, 0.3333, 0.1704], ["Si", 0.6667, 0.6667, 0.1704], ["Si", 0.8333, 0.0, 0.1704], ["Si", 0.6667, 0.1667, 0.1704], ["Si", 0.8333, 0.5, 0.1704], ["Si", 0.0, 0.8333, 0.1704], ["Si", 0.0, 0.3333, 0.1704], ["C", 1.0, 0.5, 0.1845], ["C", 0.1667, 0.8333, 0.1845], ["C", 0.0, 0.0, 0.1845], ["C", 0.1667, 0.3333, 0.1845], ["C", 0.3333, 0.6667, 0.1845], ["C", 0.3333, 0.1667, 0.1845], ["C", 0.5, 0.5, 0.1845], ["C", 0.6667, 0.8333, 0.1845], ["C", 0.5, 1.0, 0.1845], ["C", 0.6667, 0.3333, 0.1845], ["C", 0.8333, 0.6667, 0.1845], ["C", 0.8333, 0.1667, 0.1845], ["Si", 1.0, 0.5, 0.2272], ["Si", 0.1667, 0.8333, 0.2272], ["Si", 0.0, 0.0, 0.2272], ["Si", 0.1667, 0.3333, 0.2272], ["Si", 0.3333, 0.6667, 0.2272], ["Si", 0.3333, 0.1667, 0.2272], ["Si", 0.5, 0.5, 0.2272], ["Si", 0.6667, 0.8333, 0.2272], ["Si", 0.5, 1.0, 0.2272], ["Si", 0.6667, 0.3333, 0.2272], ["Si", 0.8333, 0.6667, 0.2272], ["Si", 0.8333, 0.1667, 0.2272], ["C", 0.1667, 0.6667, 0.2414], ["C", 0.3333, 0.0, 0.2414], ["C", 0.1667, 0.1667, 0.2414], ["C", 0.3333, 0.5, 0.2414], ["C", 0.5, 0.8333, 0.2414], ["C", 0.5, 0.3333, 0.2414], ["C", 0.6667, 0.6667, 0.2414], ["C", 0.8333, 0.0, 0.2414], ["C", 0.6667, 0.1667, 0.2414], ["C", 0.8333, 0.5, 0.2414], ["C", 0.0, 0.8333, 0.2414], ["C", 0.0, 0.3333, 0.2414], ["H", 0.1667, 0.6667, 0.2655], ["H", 0.3333, 0.0, 0.2655], ["H", 0.1667, 0.1667, 0.2655], ["H", 0.3333, 0.5, 0.2655], ["H", 0.5, 0.8333, 0.2655], ["H", 0.5, 0.3333, 0.2655], ["H", 0.6667, 0.6667, 0.2655], ["H", 0.8333, 0.0, 0.2655], ["H", 0.6667, 0.1667, 0.2655], ["H", 0.8333, 0.5, 0.2655], ["H", 0.0, 0.8333, 0.2655], ["H", 0.0, 0.3333, 0.2655], ["O", 0.832, 0.1915, 0.963], ["O", 0.8259, 0.1704, 0.6553], ["O", 0.6583, 0.8487, 0.964], ["O", 0.4338, 0.9508, 0.9125], ["O", 0.3101, 0.1015, 0.9088], ["O", 0.1346, 0.7666, 0.7611], ["O", 0.3398, 0.6754, 0.9644], ["Ta", 0.1473, 0.0696, 0.8219], ["Mg", 0.8915, 0.2259, 0.7462], ["O", 0.6654, 0.336, 0.653], ["Ta", 0.4693, 0.1226, 0.9335], ["O", 0.0378, 0.8251, 0.9089], ["Ta", 0.5225, 0.0718, 0.7855], ["O", 0.1539, 0.6335, 0.9175], ["O", 0.5067, 0.7146, 0.8189], ["O", 0.3505, 0.527, 0.7658], ["O", 0.7499, 0.3701, 0.7029], ["O", 0.1872, 0.9369, 0.7069], ["O", 0.5054, 0.3566, 0.702], ["O", 0.2409, 0.1868, 0.7305], ["O", 0.1457, 0.4393, 0.8432], ["Mg", 0.9522, 0.7282, 0.8656], ["O", 0.8337, 0.7065, 0.8243], ["Ta", 0.0067, 0.6076, 0.7378], ["O", 0.3308, 0.1462, 0.9626], ["O", 0.981, 0.4905, 0.9636], ["O", 0.3748, 0.0472, 0.7594], ["Ta", 0.6783, 0.6902, 0.8458], ["Ta", 0.4866, 0.3097, 0.8312], ["O", 0.4815, 0.7973, 0.7105], ["Ta", 0.6738, 0.1748, 0.6839], ["O", 0.0583, 0.9615, 0.7862], ["O", 0.9029, 0.6566, 0.7057], ["O", 0.8495, 0.508, 0.9177], ["O", 0.477, 0.0038, 0.826], ["O", 0.1595, 0.3296, 0.6539], ["O", 0.7136, 0.9949, 0.9083], ["Ta", 0.3318, 0.5261, 0.9383], ["O", 0.6454, 0.8141, 0.6556], ["Mg", 0.1731, 0.9886, 0.751], ["Mg", 0.9879, 0.7548, 0.7958], ["O", 0.1382, 0.8274, 0.6538], ["O", 0.4816, 0.6968, 0.9147], ["O", 0.0248, 0.124, 0.8382], ["O", 0.7113, 0.8793, 0.8543], ["O", 0.9263, 0.3181, 0.9015], ["O", 0.6413, 0.3016, 0.963], ["O", 0.3337, 0.5014, 0.6995], ["Ta", 0.4999, 0.6766, 0.685], ["O", 0.7507, 0.6664, 0.8804], ["O", 0.6325, 0.33, 0.8547], ["Mg", 0.7907, 0.7363, 0.7376], ["O", 0.907, 0.4154, 0.8133], ["O", 0.022, 0.4887, 0.6556], ["O", 0.9222, 0.9167, 0.7103], ["Ta", 0.0109, 0.8433, 0.683], ["O", 0.6475, 0.6361, 0.7043], ["Mg", 0.8645, 0.0653, 0.8751], ["Ta", 0.008, 0.6659, 0.9365], ["O", 0.3409, 0.6527, 0.6553], ["O", 0.0044, 0.5737, 0.8657], ["O", 0.29, 0.2375, 0.8008], ["O", 0.0321, 0.2915, 0.7082], ["Ta", 0.8256, 0.3253, 0.9335], ["O", 0.4858, 0.0975, 0.7058], ["O", 0.5687, 0.281, 0.7948], ["Ta", 0.9885, 0.2995, 0.8201], ["O", 0.5117, 0.4928, 0.8378], ["O", 0.0167, 0.0044, 0.9627], ["O", 0.6413, 0.2246, 0.9114], ["O", 0.3227, 0.1633, 0.6573], ["O", 0.2483, 0.4602, 0.9005], ["Ta", 0.1466, 0.4543, 0.6851], ["O", 0.0296, 0.2522, 0.7807], ["O", 0.5359, 0.5098, 0.6547], ["O", 0.8336, 0.1937, 0.847], ["Mg", 0.2338, 0.3171, 0.7649], ["O", 0.8349, 0.6661, 0.6547], ["Ta", 0.3533, 0.1696, 0.7], ["O", 0.8647, 0.6726, 0.9636], ["Mg", 0.3134, 0.9486, 0.8588], ["O", 0.9396, 0.4268, 0.7525], ["O", 0.0312, 0.0785, 0.9012], ["Mg", 0.9142, 0.0862, 0.687], ["O", 0.5354, 0.0297, 0.6548], ["Mg", 0.5251, 0.8664, 0.8459], ["Ta", 0.6887, 0.4973, 0.6837], ["O", 0.9928, 0.9856, 0.6557], ["O", 0.1177, 0.8839, 0.8401], ["Mg", 0.3771, 0.8913, 0.7286], ["O", 0.1574, 0.8249, 0.9633], ["O", 0.8494, 0.6117, 0.7634], ["O", 0.4655, 0.873, 0.7689], ["O", 0.7546, 0.1035, 0.7104], ["Mg", 0.7775, 0.3976, 0.7806], ["Ta", 0.4893, 0.7087, 0.7774], ["Ta", 0.562, 0.8819, 0.9311], ["O", 0.6687, 0.7563, 0.7652], ["Mg", 0.8237, 0.3651, 0.8639], ["O", 0.1438, 0.6089, 0.7094], ["Ta", 0.1755, 0.5746, 0.8763], ["Ta", 0.117, 0.017, 0.9261], ["O", 0.1819, 0.3674, 0.9627], ["O", 0.319, 0.7572, 0.8631], ["O", 0.4731, 0.4978, 0.9607], ["O", 0.5067, 0.0021, 0.9642], ["O", 0.327, 0.1399, 0.8489], ["O", 0.7114, 0.1646, 0.7717]]}, "definitions": "The barrier for holes is the channel's valence edge less the insulator's, and that for electrons is the insulator's conduction edge less the channel's. By our own rule, the glass's valence edge passes over one filled level for every 20 anions, which in oxides usually puts it 0.2 to 0.7 eV under the highest, and with nitrogen can put it further. Its conduction edge passes over up to as many empty levels that are spread over fewer than ten atoms.", "run_times": ["r²SCAN and HSE06 on the channel's crystal (8 atoms): 8 s on 16 vCPUs (Intel Xeon).", "melt, quench and vibrations of the glass with PET-MAD, 6 runs (107 atoms): 2,184 to 2,443 s each on 4 vCPUs (AMD EPYC).", "r²SCAN relaxation of the glass in the DFT code, 6 runs (107 atoms): 145 to 549 s each on 16 vCPUs (AMD EPYC, Intel Xeon).", "levels of the glass in the DFT code, once with HSE06 and twice with dielectric-dependent PBE0, 6 runs (107 atoms): 219 to 254 s each on 16 vCPUs (AMD EPYC).", "melt and quench of the insulator on the channel with PET-MAD, 10 runs (276 atoms): 1,076 to 2,020 s each on 16 vCPUs (AMD EPYC).", "r²SCAN relaxation of the stack in the DFT code, 10 runs (372 atoms): 236 to 366 s each on 16 vCPUs (AMD EPYC, Intel Xeon)."]}